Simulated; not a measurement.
{"formula": "Hf2CuSi4", "space_group": "Cmcm", "property": "electric field gradients and quadrupole couplings", "method": {"name": "r²SCAN", "program": "dft", "known_error": "In our tests on 74 crystals, 83 quadrupole couplings of various elements lay typically 10% from the measured ones, and within 25% four times in five, though small ones can be far off."}, "notes": ["The gradients are for atoms at rest. Vzz is the tensor's principal value of largest size. A coupling is the size of eQVzz/h, for the isotope's tabulated quadrupole moment Q (Stone, IAEA, INDC(NDS)-0833, 2021). A site's number counts its element's sites in the structure's order.", "Spin–orbit coupling is left out, which can move the gradients at and beside Hf. In our tests it moved some heavy elements' by next to nothing, and Bi's in Bi₂Se₃ by over half."], "caution": "Some of these results are doubtful; see the notes after them.", "values": {"sites": {"Hf1": {"Vzz_1e21_V_per_m2": -1.65, "asymmetry": 0.93, "isotope": "177Hf", "quadrupole_coupling_size_MHz": 135, "highest_NQR_line_MHz": 26.1}, "Hf2": {"Vzz_1e21_V_per_m2": 0.12, "asymmetry": 0.64, "isotope": "177Hf", "quadrupole_coupling_size_MHz": 9.43, "highest_NQR_line_MHz": 1.93}, "Cu": {"Vzz_1e21_V_per_m2": 1.38, "asymmetry": 0.01, "Vzz_axis": "along b", "isotope": "63Cu", "quadrupole_coupling_size_MHz": 7.34, "highest_NQR_line_MHz": 3.67}, "Si1": {"Vzz_1e21_V_per_m2": 3.48, "asymmetry": 0.02}, "Si2": {"Vzz_1e21_V_per_m2": 3.91, "asymmetry": 0.5}, "Si3": {"Vzz_1e21_V_per_m2": -4.21, "asymmetry": 0.18}, "Si4": {"Vzz_1e21_V_per_m2": -4.06, "asymmetry": 0.25}}}, "structure": {"cell": {"a": 3.662, "b": 32.474, "c": 3.654}, "sites": [["Hf", "4c", 0, 0.0468, 0.25], ["Hf", "4c", 0, 0.3236, 0.25], ["Cu", "4c", 0, 0.75, 0.25], ["Si", "4c", 0, 0.203, 0.25], ["Si", "4c", 0, 0.4759, 0.25], ["Si", "4c", 0, 0.6122, 0.25], ["Si", "4c", 0, 0.8876, 0.25]], "relaxed_in": "r²SCAN", "starting_structure": "a calculated one from the Materials Project"}, "ground_state": {"method": "r²SCAN", "program": "dft", "energy_above_hull_meV_per_atom": 3, "magnetic_order": "none"}, "notes_on_the_results": {"notes": ["By Löwdin's projections, Cu's d orbitals hold 9.68 electrons, and dxy + dx²−y² − (dxz + dyz)/2 − dz² is +0.03, with z along the axis of Vzz. These counts move charge from anions to cations, so they compare only between sites with like neighbours, and to about 0.03 electron. A positive imbalance makes Vzz more positive, but uneven p orbitals, which aren't counted, often outweigh it.", "At Hf1, Hf2, Si1, Si2, Si3 and Si4, a coarser mesh of k-points may change the gradient by up to a quarter, or by 0.04 × 10²¹ V/m² where it is small.", "Where the asymmetry is near 1, Vzz's sign and axis say little."]}, "run_times": {"this_property": ["r²SCAN single point with electric field gradients, 2 runs (14 atoms): 12 s (400 k-points) and 22 s (864 k-points) on 16 vCPUs (AMD EPYC).", "r²SCAN single point (14 atoms, 400 k-points): 19 s on 16 vCPUs (AMD EPYC).", "Together these used 14 vCPU-minutes."]}}